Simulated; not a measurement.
{"formula": "RhIr2Pt2", "space_group": "C2/m", "property": "relaxed structure and formation energy", "method": {"name": "r²SCAN", "program": "dft", "known_error": "On alloys and other crystals with few anions or none in our tests, it missed measured formation enthalpies by 0.05 eV per atom and volumes by 1.5% on average. Its competing phases and elements may have used any of our builds. Put on one zero, their energies agreed within 0.13 meV per atom in nine of ten, but about one magnetic run in fifty ended in another state."}, "notes": ["A learned potential took the relaxation's first steps, and DFT finished it. No distortion of lower symmetry was looked for, except any that an order of spins or orbitals brings, so the crystal may be unstable against one.", "The values with spin–orbit coupling rest on a further run, with no atom moved. All the others leave it out.", "The hull is built from a list of measured and predicted phases of these elements, in the same method. Most of those were relaxed by a learned potential and then loosely by DFT, which in a few left the potential's cell as it was.", "In our tests the cohesive energies of 22 transition metals missed by 0.4 eV per atom on average, and a compound carries its elements' errors in proportion.", "The states at the Fermi level are averaged over about 0.1 eV.", "The formation energy is relative to fcc Rh, fcc Ir and fcc Pt.", "Our list of phases has no other structure of this formula, so none was compared."], "structure": {"cell": {"a": 8.655, "b": 3.869, "c": 6.124, "beta": 134.96}, "sites": [["Rh", "2a", 0, 0, 0], ["Ir", "4i", 0.1992, 0, 0.5943], ["Pt", "4i", 0.4014, 0, 0.2004]], "relaxed_in": "r²SCAN", "before_relaxation": {"source": "a calculated one from the Alexandria database", "space_group": "C2/m", "cell": {"a": 8.716, "b": 3.91, "c": 6.167, "beta": 134.86}, "sites": [["Rh", "2a", 0, 0, 0], ["Ir", "4i", 0.199, 0, 0.5941], ["Pt", "4i", 0.4017, 0, 0.2007]]}}, "values": {"formation_energy_eV_per_atom": 0.032, "energy_above_hull_meV_per_atom": 53, "cohesive_energy_eV_per_atom": 6.18, "band_gap_eV": 0.0, "states_at_fermi_level_per_eV_per_atom": 1.14, "unenhanced_sommerfeld_coefficient_mJ_per_K2_per_mol_of_atoms": 2.69, "density_g_per_cm3": 20.08, "volume_Å3_per_atom": 14.51, "magnetic_order": "none", "formation_energy_with_spin_orbit_eV_per_atom": 0.027, "band_gap_with_spin_orbit_eV": 0.0, "states_at_fermi_level_with_spin_orbit_per_eV_per_atom": 1.18, "dimensions_of_bonding": 3, "is_polar": false, "nearest_neighbours_Å": {"Ir–Ir": 2.7, "Rh–Ir": 2.71, "Ir–Pt": 2.72}, "neighbours": {"Rh": "6 Ir (2 at 2.71 and 4 at 2.75 Å) and 6 Pt (4 at 2.73 and 2 at 2.75 Å) [cuboctahedron]", "Ir": "3 Ir (2 at 2.70 and 1 at 2.76 Å), 3 Rh (1 at 2.71 and 2 at 2.75 Å) and 6 Pt (3 at 2.72, 2 at 2.76 and 1 at 2.77 Å) [cuboctahedron]", "Pt": "6 Ir (3 at 2.72, 2 at 2.76 and 1 at 2.77 Å), 3 Rh (2 at 2.73 and 1 at 2.75 Å) and 3 Pt (1 at 2.74 and 2 at 2.75 Å) [cuboctahedron]"}, "shortest_distances_of_other_pairs_Å": {"Rh–Rh": 3.87}, "lowest_mixture_of_other_formulas": [{"formula": "RhPt4", "space_group": "I4/m", "share_of_atoms": 0.462, "formation_energy_eV_per_atom": -0.02, "structure_is_from": "Alexandria"}, {"formula": "RhIr8", "space_group": "I4/mmm", "share_of_atoms": 0.415, "formation_energy_eV_per_atom": -0.012, "structure_is_from": "Alexandria"}, {"formula": "Rh2IrPt", "space_group": "P4/mmm", "share_of_atoms": 0.123, "formation_energy_eV_per_atom": -0.05, "structure_is_from": "our own calculations"}], "energy_above_that_mixture_meV_per_atom": 53}, "notes_on_the_results": {"notes": ["No lower state came from starting with parallel or opposed spins."]}, "run_times": {"relaxation_and_ground_state": ["The learned potential PET-MAD, first guess at the structure, which DFT may not use (5 atoms): 13 s on 4 vCPUs (AMD EPYC).", "r²SCAN single point, 14 runs (5 atoms): from 7 s (480 k-points, light settings) to 20 s (1,215 k-points) on 4 vCPUs (AMD EPYC), summing to 3.1 min.", "r²SCAN single point, 5 runs (10 atoms, 240 k-points, spin-polarised, light settings): 6 to 22 s each on 16 vCPUs, summing to 63 s.", "r²SCAN relaxation, 2 runs (5 atoms): 8 s (500 k-points, 5 steps) and 25 s (1,215 k-points, 4 steps) on 16 vCPUs.", "r²SCAN single point with band energies (5 atoms, 640 k-points, bands at 807 k-points): 12 s on 16 vCPUs (AMD EPYC).", "r²SCAN single point with density of states (5 atoms, 300 k-points, 2,400-point k-mesh for the density of states): 7 s on 16 vCPUs (AMD EPYC).", "r²SCAN+SOC single point with density of states (5 atoms, 300 k-points, 2,400-point k-mesh for the density of states): 18 s on 16 vCPUs (AMD EPYC).", "Together these used 49 vCPU-minutes."]}}